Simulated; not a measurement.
{"formula": "CaNi5P3", "space_group": "Cmcm", "property": "orbital make-up of the electronic states", "method": {"name": "r²SCAN, with Löwdin's projections of the states", "program": "our DFT code", "known_error": "In our tests on 61 crystals, our DFT code and VASP agreed within 0.05 eV on a centre and 1 point on a share nine times in ten, but another choice of orbitals often changes a share by 10 to 60% of itself, and typically moves a centre by 0.1 eV, or by 0.3 for an early metal's d and 0.7 for a metal's p."}, "notes": ["Our DFT code projects the states on free atoms' orbitals, made orthogonal by Löwdin's method, and our own script averages over energy, so counts and shares are approximate.", "A shell's centre is the mean energy of the middle 80% of its filled states, over all its element's atoms, and its marks are the means around their 10% and 90% points. Its count includes its share of the bonds, so a formally empty shell has one too.", "Energies are from the Fermi level, and states are counted down to −12 eV, or −17 for P 3p. A shell may have gaps between its marks, so its centre is a mean and needn't be a level. Weight in a distant band can pull a mark far out, and the centre too.", "Densities of states are of both spins, and are converged to about 5%, except beside narrow peaks and in dips. Those at the Fermi level are averaged over about 0.1 eV, so beside a steep edge they take in its tail.", "The rest of the states lies in shells that aren't named, such as most elements' outer s, or in no orbital, as between the atoms. Most metals' empty p shells aren't projected on, so their neighbours' counts and shares take in part of that weight.", "The empty d shell of Ca is projected on for the shares, and not for the counts.", "The d shell of Ca is wide enough to take in part of the neighbours' states, so its weight at the Fermi level can be too high."], "values": {"filled_shells": {"Ni 3d": {"electrons_per_atom": 8.9, "centre_eV": -2.53, "lower_mark_eV": -4.8, "upper_mark_eV": -1.1}, "P 3p": {"electrons_per_atom": 4.0, "centre_eV": -5.15, "lower_mark_eV": -7.4, "upper_mark_eV": -1.6}}, "states_at_the_fermi_level_per_eV_per_atom": 0.45, "mean_states_per_eV_per_atom_in_ranges_from_the_fermi_level": {"−1.5 to 0 eV": 0.73, "−0.3 to 0 eV": 0.47, "0 to 0.3 eV": 0.49, "0 to 1.5 eV": 0.4}, "shares_at_the_fermi_level_percent": {"Ni 3d": 63, "P 3p": 24, "Ca 3d": 6, "the rest": 8}, "states_at_the_fermi_level_per_eV_per_atom_of_its_element": {"Ca 3d": 0.22, "Ni 3d": 0.51, "P 3p": 0.32}}, "structure": {"cell": {"a": 3.538, "b": 11.588, "c": 11.409}, "sites": [["Ca", "4c", 0, 0.1602, 0.25], ["Ni", "4a", 0, 0, 0], ["Ni", "8f", 0, 0.1988, 0.5705], ["Ni", "8f", 0, 0.4513, 0.1449], ["P", "4c", 0, 0.8833, 0.25], ["P", "8f", 0, 0.3811, 0.5404]], "relaxed_in": "r²SCAN", "starting_structure": "a calculated one from the Alexandria database"}, "ground_state": {"method": "r²SCAN", "program": "our DFT code", "energy_above_hull_meV_per_atom": 0, "magnetic_order": "none"}, "notes_on_the_results": {"notes": ["Within 1.5 eV of the Fermi level the density of states, per eV and atom and averaged over about 0.1 eV, is highest (1.46) at the lower end of that range. Within 1.5 eV of the Fermi level it is lowest (0.26) at +1.10 eV."]}, "run_times": {"this_property": ["Our DFT code, r²SCAN single point with density of states, 2 runs (18 atoms, 363 k-points, 2,166-point k-mesh for the density of states): 84 to 87 s each on 16 vCPUs (AMD EPYC).", "Of these, the runs added for the analysis of the shells (methods run: r²SCAN) used 22 vCPU-minutes.", "Of these, the runs added for the analysis of the Fermi level (methods run: r²SCAN) used 23 vCPU-minutes.", "A calculation may also rest on runs that weren't added for it."]}}